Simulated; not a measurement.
{"formula": "Ti2Se3", "space_group": "Cc", "property": "magnetic ground state among collinear orders", "method": {"name": "r²SCAN", "program": "dft", "known_error": "On metals with no moment on V to Ni or in an f shell in our tests, it told rightly whether a magnet has a net moment or is an antiferromagnet in 4 of 7, gave moments to 7 of 18 that have no magnetic order, and made weak magnets' moments several times too large. Its competing phases and elements may have used any of our builds. Put on one zero, their energies agreed within 0.13 meV per atom in nine of ten, but about one magnetic run in fifty ended in another state."}, "notes": ["The moments are spins alone, and a site's is that within a sphere whose radius is about 0.4 of its atom's shortest bond.", "A label such as Ti1 counts that element's sites, in the structure's order.", "Without a U, r²SCAN can turn an insulating sulfide or selenide with moments into a metal, as r²SCAN did GaV₄S₈ in our tests, though most such metals had no gap in HSE06 either."], "caution": "Some of these results are doubtful; see the notes after them.", "values": {"magnetic_order": "antiferromagnetic", "kind_of_order_is_decided_in_this_method": false, "net_moment_μB_per_formula_unit": 0.0, "site_moments_μB": {"Ti1": [0.13, -0.13], "Ti2": [0.5, -0.5], "Ti3": [0.38, -0.38], "Ti4": [0.36, -0.36]}, "list_of_orders": [{"order": "the ground state's order (spins opposed in none of the Ti3–Ti4 pairs at 3.59 Å, all of the Ti2–Ti3 pairs at 4.80 Å, all of the Ti2–Ti4 pairs at 4.80 Å and all at 4.82 Å)", "energy_meV_per_magnetic_atom": -1.3}, {"order": "parallel spins", "energy_meV_per_magnetic_atom": 0}, {"order": "spins opposed in all of the Ti1–Ti2 pairs at 3.19 Å, 1/8 of the Ti3–Ti4 pairs at 3.59 Å, 1/3 of the Ti2–Ti3 pairs at 4.80 Å, none of the Ti2–Ti4 pairs at 4.80 Å and 1/3 at 4.82 Å", "energy_meV_per_magnetic_atom": 4.2}]}, "structure": {"cell": {"a": 10.838, "b": 6.252, "c": 12.517, "beta": 106.76}, "sites": [["Ti", "4a", 0, 0.0851, 0], ["Ti", "4a", 0.0893, 0.0846, 0.266], ["Ti", "4a", 0.1673, 0.4208, 0.4998], ["Ti", "4a", 0.3361, 0.0869, 0.0001], ["Se", "4a", 0.0443, 0.4162, 0.1288], ["Se", "4a", 0.1257, 0.2583, 0.8722], ["Se", "4a", 0.2092, 0.0825, 0.6251], ["Se", "4a", 0.2961, 0.2532, 0.3731], ["Se", "4a", 0.378, 0.4172, 0.1289], ["Se", "4a", 0.4546, 0.2453, 0.8727]], "relaxed_in": "r²SCAN", "starting_structure": "a guess, made by putting other elements into another crystal's structure, and relaxing or resizing it with learned potentials"}, "ground_state": {"method": "r²SCAN", "program": "dft", "energy_above_hull_meV_per_atom": 6}, "notes_on_the_results": {"notes": ["By their coarse meshes of k-points, the list's energies can be several meV off.", "The crystal lies 6 meV per atom above another structure of this formula, one from OQMD in space group P2_1/m.", "The magnetic order is undecided, since the lowest states are too close to rank with confidence. One of them has a net moment of 0.8 μB per formula unit, and the values are for another. Spins are parallel out to 3.66 Å, and opposed in all of the Ti2–Ti3 pairs at 4.80 Å and in all of the Ti2–Ti4 pairs at 4.80 Å. The spins form (001) layers 2.8 to 3.2 Å apart, two up and two down. The pairs that Se bridges at over 140° are Ti–Se–Ti at 5.00 Å (173 to 174°), all parallel. DFT often gives a metal weak moments that the real one lacks, so this one's may not be real.", "This is the lowest state found from 30 collinear starts. The list's distances and energies, per magnetic atom, are from rougher runs with fewer k-points, on the structure relaxed from parallel spins. With the full k-points, and relaxed only where that promised a gain, this state lies 1.1 meV per magnetic atom below parallel spins. Relaxing this order promised next to no gain, so its structure is the one to which the parallel start relaxed. The list leaves out further states, from +7.1 up. The atoms that count as magnetic here are 3/4 of the Ti."]}}